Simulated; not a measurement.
{"formula": "Ba6PdAg5", "space_group": "Cmmm", "property": "plasma frequency and Fermi velocity", "method": {"name": "r²SCAN", "program": "The DFT code and BoltzTraP2 26.3.1", "known_error": "In our tests on 28 metals, its plasma frequencies missed the measured ones by 13% in the median and were mostly too high, most of all in the magnets Fe and FeSn, at 1.7 and 2.6 times the measured."}, "notes": ["BoltzTraP2 interpolated the bands from 1632 irreducible k-points. The sums over the Fermi surface are at 300 K, without spin–orbit coupling. The plasma frequency is Drude's, unscreened. All electrons are taken to have one mean free path λ, which isn't calculated. Correlations that make electrons heavier are left out."], "values": {"plasma_frequency_eV": 4.03, "rms_fermi_velocity_1e5_m_per_s": 4.94, "resistivity_times_mean_free_path_1e-16_ohm_m2": 16.2, "lowest_plasma_frequency_eV": 3.91, "highest_plasma_frequency_eV": 4.17, "resistivity_times_mean_free_path_along_best_axis_1e-16_ohm_m2": 15.1, "resistivity_times_mean_free_path_along_worst_axis_1e-16_ohm_m2": 17.5}, "structure": {"cell": {"a": 5.711, "b": 17.086, "c": 8.098}, "sites": [["Ba", "4k", 0, 0, 0.2399], ["Ba", "8n", 0, 0.3381, 0.2465], ["Pd", "2b", 0.5, 0, 0], ["Ag", "2c", 0.5, 0, 0.5], ["Ag", "4i", 0, 0.1722, 0], ["Ag", "4j", 0, 0.1668, 0.5]], "relaxed_in": "r²SCAN", "starting_structure": "a calculated one from the Alexandria database"}, "ground_state": {"method": "r²SCAN", "program": "dft", "energy_above_hull_meV_per_atom": 42, "magnetic_order": "none"}, "notes_on_the_results": {"notes": ["The plasma frequency is 4.17 eV along c, 4.02 along a and 3.91 along b, with a root mean square of 4.03. On their own k-mesh, these sums have 0.84 states per eV and atom at the Fermi level.", "The resistivity times λ is 15.1 × 10⁻¹⁶ Ω m² along c, 16.1 along a and 17.5 along b, with a harmonic mean of 16.2."]}, "run_times": {"this_property": ["r²SCAN single point with band energies, 10 runs (12 atoms, 144 k-points): from 12 s (bands at 45 k-points) to 73 s (bands at 816 k-points) on 16 vCPUs, summing to 5.8 min.", "BoltzTraP2, band interpolation and Boltzmann transport, 5 runs (12 atoms, 7 bands): from 3 s (102 irreducible k-points) to 16 s (1,632 irreducible k-points) on 4 vCPUs (Intel Xeon), summing to 33 s.", "Together these used 95 vCPU-minutes."]}}